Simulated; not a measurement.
{"formula": "Ca2Pt2Cd", "space_group": "Immm", "property": "electron–phonon coupling and superconductivity", "method": {"name": "Harmonic phonons and their coupling to the electrons by linear response in PBEsol, with spin–orbit coupling, and then the isotropic Eliashberg equations, with an assumed μ* of 0.13, the conventional value (arXiv:cond-mat/9604124), which we take at the phonons' root mean square energy", "program": "dft", "known_error": "In our tests on 11 heavy superconductors it gave 0.4 to 3.4 times the measured transition temperatures, and typically 0.8 times."}, "notes": ["The mesh of phonons stands for a supercell 12 Å wide. The electrons' smearing of 0.4 eV, with which the phonons were calculated, can hide a weak charge-density wave. For the sums over the Fermi surface, the phonons and their coupling were interpolated onto a much denser mesh.", "With an eighth of the points on the mesh for the Fermi surface, λ comes out within 1%. The full mesh's density of states is within 3% of the converged one. The phonons' own mesh wasn't refined. At q = (0, 0.5, 0.5) and q = (0.5, 0, 0.5) in the reciprocal axes of the cell that is given, where a distortion would double the primitive cell, the phonons are merely interpolated, so an instability there could be missed.", "A transition temperature of zero means that none was found down to 0.1 K.", "It's in PBEsol since we don't run r²SCAN's linear response with spin–orbit coupling."], "caution": "Some of these results are doubtful; see the notes after them.", "structure": {"cell": {"a": 4.442, "b": 5.88, "c": 8.524}, "sites": [["Ca", "4i", 0, 0, 0.2987], ["Pt", "4g", 0, 0.2745, 0], ["Cd", "2b", 0, 0.5, 0.5]], "relaxed_in": "r²SCAN", "starting_structure": "a calculated one from the Materials Project"}, "values": {"electron_phonon_coupling_lambda": 0.23, "lambda_by_the_element_that_moves": {"Ca": 0.05, "Pt": 0.12, "Cd": 0.05}, "three_lowest_branches_share_of_lambda_percent": 35, "most_strongly_coupled_share_of_the_zone_that_gives_half_of_lambda_percent": 42, "superconducting_temperature_K": 0.0, "superconducting_temperature_at_other_mu_star_K": {"0.10": 0, "0.16": 0}, "superconducting_temperature_anisotropic_K": 0.0, "sommerfeld_coefficient_with_phonon_enhancement_mJ_per_K2_per_mol_of_formula_units": 6.1, "states_of_both_spins_at_fermi_level_per_eV_per_atom": 0.42, "plasma_energy_eV": 4.6, "root_mean_square_fermi_speed_1e6_m_per_s": 0.65, "coupling_weighted_logarithmic_mean_phonon_energy_meV": 11, "coupling_weighted_root_mean_square_phonon_energy_meV": 14, "lambda_times_mean_square_phonon_energy_meV2": 44, "phonon_energy_below_which_half_of_lambda_lies_meV": 10, "highest_phonon_energy_meV": 29}, "ground_state": {"method": "r²SCAN", "program": "dft", "energy_above_hull_meV_per_atom": 0, "magnetic_order": "none"}, "notes_on_the_results": {"notes": ["The values aren't for the structure given, but for the one to which it relaxes again in PBEsol without spin–orbit coupling, where its volume is 2.4% smaller."]}, "run_times": {"this_property": ["PBEsol single point, 2 runs (5 atoms): 9 s (75 k-points) and 18 s (864 k-points) on 4 vCPUs.", "PBEsol relaxation (5 atoms, 432 k-points, 6 steps): 29 s on 4 vCPUs (AMD EPYC).", "PBEsol+SOC DFPT electron–phonon coupling with its ground state, Boltzmann resistivity and Eliashberg equations (5 atoms, 432 k-points, 16-point q-mesh, 8,192-point fine k- and q-mesh): 4.5 h on 60 vCPUs (Intel Xeon).", "Together these used 270 vCPU-hours."]}}